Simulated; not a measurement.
{"series": "Capture at the (0/-1) level of defects on a site of Zn in zinc-blende ZnS", "what_changes": "the atom that is put in", "about": "These values are gathered from the members' own records, and the series may have further members that aren't given here. A pair of members is compared in the methods that have both. The methods disagree on it if two put it in opposite orders, each by more than any stated margin, and it's otherwise too close to tell if one is within that margin. Signs are counted likewise. A percentage is null where the mean size is within the margin. Agreement between methods doesn't show that they're right.", "quantities": [{"quantity": "the level above the valence band, in eV", "methods_and_checks": ["DFT, in supercells of 120 to 224 sites, with the screened hybrid HSE06, r²SCAN with 1/ε∞ of exact exchange (DD-r²SCAN), the middle-range hybrid HISS and plain r²SCAN. Each has its own band edges and its own curves, along the line between the two charges' minima. A small v is a vacancy. HSE06's levels passed their lab check, missing 55 measured ones, mostly in Si, Ge and GaN, by 0.13 eV on average (10% of the gap), while HISS's and r²SCAN's failed it. HSE06's differences within a host missed by 0.14 eV, nearly their own mean size, its only three in oxides were about 0.4 eV too shallow, and no gate oxide or silicon nitride was checked."], "members": [{"member": "v_Zn", "note": "-1 is never the stable charge. Its own record has further notes.", "HSE06": 1.01, "DD-r²SCAN": 1.05, "HISS": 1.25, "r²SCAN": 0.15}, {"member": "S_Zn", "note": "Its own record has further notes.", "DD-r²SCAN": 2.1, "HISS": 2.2, "r²SCAN": 1.49}, {"member": "Cr_Zn", "HSE06": 2.69, "DD-r²SCAN": 2.92, "HISS": 3.08, "r²SCAN": 2.11}, {"member": "Co_Zn", "HSE06": 3.02, "DD-r²SCAN": 3.29, "HISS": 3.34, "r²SCAN": 2.3}, {"member": "Ni_Zn", "HSE06": 2.31, "DD-r²SCAN": 2.78, "HISS": 2.57, "r²SCAN": 1.85}, {"member": "Cu_Zn", "HSE06": 1.05, "DD-r²SCAN": 1.34, "HISS": 1.22, "r²SCAN": 0.72}, {"member": "Ag_Zn", "HSE06": 0.6, "DD-r²SCAN": 0.8}, {"member": "Au_Zn", "HSE06": 1.0, "DD-r²SCAN": 1.23, "HISS": 1.19}]}, {"quantity": "the mean of the two charges' relaxation energies, in eV", "methods_and_checks": ["DFT, in supercells of 120 to 224 sites, with the screened hybrid HSE06, r²SCAN with 1/ε∞ of exact exchange (DD-r²SCAN), the middle-range hybrid HISS and plain r²SCAN. Each has its own band edges and its own curves, along the line between the two charges' minima. A small v is a vacancy. These missed their lab check: 20 in HSE06, mostly in GaN, were too large by 0.17 eV on average (53% of their mean), as an offset and not a factor, though changes within a host were good to 28%."], "members": [{"member": "v_Zn", "note": "-1 is never the stable charge. Its own record has further notes. HSE06's, DD-r²SCAN's and r²SCAN's rest on an extended curve. In HISS the relaxation energy of v_Zn(0) is from a calculated point that the curves leave out, where the carrier has partly spread.", "HISS": 2.16}, {"member": "S_Zn", "note": "Its own record has further notes.", "HSE06": 1.1, "DD-r²SCAN": 1.12, "HISS": 1.33, "r²SCAN": 1.04}, {"member": "Cr_Zn", "HSE06": 0.28, "DD-r²SCAN": 0.28, "HISS": 0.3, "r²SCAN": 0.26}, {"member": "Co_Zn", "HSE06": 0.27, "DD-r²SCAN": 0.27, "HISS": 0.28, "r²SCAN": 0.26}, {"member": "Ni_Zn", "HSE06": 0.26, "DD-r²SCAN": 0.26, "HISS": 0.27}, {"member": "Cu_Zn", "HSE06": 0.27, "DD-r²SCAN": 0.27, "HISS": 0.28, "r²SCAN": 0.2}, {"member": "Ag_Zn", "DD-r²SCAN": 0.25, "HISS": 0.29}, {"member": "Au_Zn", "HSE06": 0.3, "DD-r²SCAN": 0.32, "HISS": 0.34}]}, {"quantity": "the classical barrier to capturing an electron, in eV, where the level is in the gap and the curves give one under 2.5", "methods_and_checks": ["DFT, in supercells of 120 to 224 sites, with the screened hybrid HSE06, r²SCAN with 1/ε∞ of exact exchange (DD-r²SCAN), the middle-range hybrid HISS and plain r²SCAN. Each has its own band edges and its own curves, along the line between the two charges' minima. A small v is a vacancy. These missed their lab check: half of 16 in HSE06 were 0.12 to 2.3 eV where the measured activation energy is under 0.09, so a high one doesn't show that the real capture is slow."], "members": [{"member": "v_Zn", "note": "-1 is never the stable charge. Its own record has further notes. DD-r²SCAN's rests on an extended curve.", "HSE06": 0.0, "DD-r²SCAN": 0.03, "HISS": 0.0, "r²SCAN": 0.0}, {"member": "S_Zn", "note": "Its own record has further notes. HSE06's, DD-r²SCAN's, HISS's and r²SCAN's rest on an extended curve.", "HSE06": 0.0, "DD-r²SCAN": 0.06, "HISS": 0.01, "r²SCAN": 0.0}, {"member": "Cr_Zn"}, {"member": "Co_Zn", "HSE06": 0.01, "r²SCAN": 0.03}, {"member": "Ni_Zn"}, {"member": "Cu_Zn", "note": "HSE06's is over 2.5."}, {"member": "Ag_Zn", "note": "HSE06's is over 2.5."}, {"member": "Au_Zn", "note": "HSE06's is over 2.5."}]}, {"quantity": "the classical barrier to capturing a hole, in eV, where the level is in the gap and the curves give one under 2.5", "methods_and_checks": ["DFT, in supercells of 120 to 224 sites, with the screened hybrid HSE06, r²SCAN with 1/ε∞ of exact exchange (DD-r²SCAN), the middle-range hybrid HISS and plain r²SCAN. Each has its own band edges and its own curves, along the line between the two charges' minima. A small v is a vacancy. These missed their lab check: half of 16 in HSE06 were 0.12 to 2.3 eV where the measured activation energy is under 0.09, so a high one doesn't show that the real capture is slow."], "members": [{"member": "v_Zn", "note": "-1 is never the stable charge. Its own record has further notes. HSE06's is not found, as the level stops moving. HISS's and r²SCAN's rest on an extended curve."}, {"member": "S_Zn", "note": "Its own record has further notes. HSE06's is 0.4 to 0.7, by where the extension begins."}, {"member": "Cr_Zn", "note": "HSE06's is over 2.5."}, {"member": "Co_Zn", "note": "HSE06's is over 2.5."}, {"member": "Ni_Zn", "note": "HSE06's is over 2.5."}, {"member": "Cu_Zn", "note": "HSE06's, DD-r²SCAN's, HISS's and r²SCAN's rest on an extended curve."}, {"member": "Ag_Zn", "note": "HSE06's, DD-r²SCAN's, HISS's and r²SCAN's rest on an extended curve."}, {"member": "Au_Zn", "note": "HSE06's, DD-r²SCAN's, HISS's and r²SCAN's rest on an extended curve."}]}]}